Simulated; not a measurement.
{"formula": "C15H16N2S", "space_group": "P-1", "property": "relaxed structure and formation energy", "method": {"name": "r²SCAN+rVV10", "program": "dft", "known_error": "On molecular and organic crystals with hydrogen in our tests, none with a Hubbard U, it put 14 formation energies 0.1 eV per atom below their measured enthalpies, and made volumes 5% too small, on average. Its competing phases and elements may have used any of our builds. Put on one zero, their energies agreed within 0.13 meV per atom in nine of ten, but about one magnetic run in fifty ended in another state."}, "notes": ["The hull is built from a list of measured and predicted phases of these elements, in the same method. Most of those were relaxed by a learned potential and then loosely by DFT, which in a few left the potential's cell as it was.", "The formation energy leaves out zero-point energy, which matters with so much hydrogen, and in our tests those of compounds rich in N–H bonds lay 0.06 to 0.19 eV per atom below their measured enthalpies.", "The cohesive energy is relative to free atoms, and not to free molecules.", "An organic compound can lie far above the hull and still keep, since its bonds change only over high barriers.", "The groups are judged by their atoms' distances, and leave out bonds to metals.", "A label such as C1 counts that element's sites, in the structure's order.", "The formation energy is relative to graphite, H₂ molecules, N₂ molecules and orthorhombic S₈.", "Our list of phases has no other structure of this formula, so none was compared.", "In a crystal of molecules, the gap in r²SCAN+rVV10 was typically 35 to 45% narrower than by G₀W₀ in our tests."], "values": {"formation_energy_eV_per_atom": -0.051, "energy_above_hull_meV_per_atom": 146, "cohesive_energy_eV_per_atom": 4.92, "band_gap_eV": 3.28, "gap_is_direct": false, "least_direct_gap_eV": 3.39, "density_g_per_cm3": 1.33, "volume_Å3_per_atom": 9.44, "magnetic_order": "none", "covalent_groups_of_non_metals_per_formula_unit": {"C15H16N2S": 1}, "dimensions_of_bonding": 0, "is_polar": false, "nearest_neighbours_Å": {"H–N": 1.01, "C–H": 1.08, "C–N": 1.35, "C–C": 1.39, "C–S": 1.69}, "neighbours": {"C1, C2, C3, C4, C7, C9, C14 and C15": "1 H at 1.08 to 1.09 Å and 2 C at 1.39 to 1.40 Å (C–C–C 120 to 122°)", "C5 and C8": "3 C at 1.39 to 1.50 Å", "C6 and C10": "2 C at 1.39 to 1.40 Å and 1 N at 1.41 to 1.42 Å", "C11 and C13": "3 H at 1.09 to 1.10 Å and 1 C at 1.50 Å", "C12": "2 N at 1.35 Å (117° apart) and 1 S at 1.69 Å", "H1, H2, H3, H4, H5, H7, H8, H9, H10, H11, H12, H13, H15 and H16": "1 C at 1.08 to 1.10 Å", "H6": "1 N at 1.01 Å", "H14": "1 N at 1.03 Å, facing 1 S at 2.31 Å (N–H···S 161°)", "N1 and N2": "1 H at 1.01 to 1.03 Å and 2 C at 1.35 to 1.42 Å (C–N–C 127 to 130°)", "S": "1 C at 1.69 Å"}, "lowest_mixture_of_other_formulas": [{"formula": "C", "share_of_atoms": 0.382}, {"formula": "(NH4)2S", "space_group": "Fm-3m", "share_of_atoms": 0.324, "formation_energy_eV_per_atom": -0.377, "structure_is_from": "OQMD"}, {"formula": "CH4", "space_group": "I-43m", "share_of_atoms": 0.294, "formation_energy_eV_per_atom": -0.258, "structure_is_from": "the Materials Project"}], "energy_above_that_mixture_meV_per_atom": 146}, "structure": {"cell": {"a": 8.284, "b": 8.803, "c": 9.782, "alpha": 111.75, "beta": 99.16, "gamma": 96.72}, "sites": [["C", "2i", 0.004, 0.4888, 0.2135], ["C", "2i", 0.0167, 0.1261, 0.8473], ["C", "2i", 0.0436, 0.6869, 0.6535], ["C", "2i", 0.0765, 0.113, 0.7191], ["C", "2i", 0.1069, 0.614, 0.7498], ["C", "2i", 0.1268, 0.3438, 0.4045], ["C", "2i", 0.1253, 0.1516, 0.9809], ["C", "2i", 0.1756, 0.5209, 0.2718], ["C", "2i", 0.2363, 0.4484, 0.369], ["C", "2i", 0.2474, 0.1265, 0.7251], ["C", "2i", 0.2906, 0.6505, 0.8144], ["C", "2i", 0.2963, 0.1722, 0.4957], ["C", "2i", 0.2928, 0.632, 0.231], ["C", "2i", 0.2953, 0.1644, 0.9866], ["C", "2i", 0.3565, 0.1522, 0.8597], ["H", "2i", -0.0112, 0.0875, 0.6147], ["H", "2i", 0.0437, 0.4562, 0.8636], ["H", "2i", 0.1165, 0.8886, 0.1598], ["H", "2i", 0.0785, 0.1606, 0.0802], ["H", "2i", 0.1275, 0.7677, 0.6237], ["H", "2i", 0.1197, 0.2872, 0.5903], ["H", "2i", 0.3133, 0.762, 0.3112], ["H", "2i", 0.2433, 0.6279, 0.1192], ["H", "2i", 0.3252, 0.5674, 0.869], ["H", "2i", 0.3295, 0.779, 0.8984], ["H", "2i", 0.3685, 0.4731, 0.4169], ["H", "2i", 0.3616, 0.6392, 0.727], ["H", "2i", 0.3792, 0.184, 0.0912], ["H", "2i", 0.4152, 0.0399, 0.5939], ["H", "2i", 0.4143, 0.5954, 0.2322], ["H", "2i", 0.4887, 0.1611, 0.8624], ["N", "2i", 0.1834, 0.2724, 0.5074], ["N", "2i", 0.3178, 0.1025, 0.5978], ["S", "2i", 0.41, 0.1305, 0.3618]], "relaxed_in": "r²SCAN+rVV10", "before_relaxation": {"source": "a measured one from the Crystallography Open Database", "space_group": "P-1", "cell": {"a": 8.374, "b": 9.187, "c": 9.889, "alpha": 107.57, "beta": 98.57, "gamma": 94.42}, "sites": [["C", "2i", 0.0072, 0.4943, 0.2225], ["C", "2i", 0.0281, 0.1203, 0.8582], ["C", "2i", 0.0428, 0.6835, 0.6504], ["C", "2i", 0.0849, 0.1016, 0.7296], ["C", "2i", 0.1017, 0.6065, 0.7452], ["C", "2i", 0.1213, 0.3413, 0.41], ["C", "2i", 0.1356, 0.1592, 0.9868], ["C", "2i", 0.1728, 0.5214, 0.2835], ["C", "2i", 0.2287, 0.4438, 0.379], ["C", "2i", 0.2511, 0.1231, 0.7309], ["C", "2i", 0.281, 0.6355, 0.8129], ["C", "2i", 0.2877, 0.1635, 0.4973], ["C", "2i", 0.2911, 0.63, 0.2466], ["C", "2i", 0.3007, 0.1779, 0.9874], ["C", "2i", 0.3591, 0.1609, 0.8603], ["H", "2i", 0.0117, 0.0747, 0.6429], ["H", "2i", 0.031, 0.4547, 0.8416], ["H", "2i", 0.0833, 0.8936, 0.1428], ["H", "2i", 0.0973, 0.1729, 0.0728], ["H", "2i", 0.1138, 0.7517, 0.6276], ["H", "2i", 0.134, 0.2829, 0.5883], ["H", "2i", 0.2584, 0.7312, 0.2728], ["H", "2i", 0.2915, 0.5943, 0.1449], ["H", "2i", 0.3012, 0.5737, 0.8749], ["H", "2i", 0.3101, 0.7424, 0.8682], ["H", "2i", 0.3381, 0.4609, 0.4218], ["H", "2i", 0.3452, 0.6089, 0.7383], ["H", "2i", 0.3736, 0.2021, 0.074], ["H", "2i", 0.385, 0.0304, 0.5884], ["H", "2i", 0.3984, 0.6334, 0.2987], ["H", "2i", 0.4707, 0.1749, 0.8619], ["N", "2i", 0.176, 0.2639, 0.5116], ["N", "2i", 0.3174, 0.0971, 0.6015], ["S", "2i", 0.387, 0.1188, 0.3563]]}}, "measured": ["Measured at an unlisted temperature: a = 8.374 Å, b = 9.187 Å, c = 9.889 Å, α = 107.57°, β = 98.57° and γ = 94.42° (Acta Crystallographica E, 2007; COD 2213815). The relaxed volume is 9.7% smaller. In the measured cell, the relaxed fractional coordinates put every atom but H within 0.21 Å of its measured place, and every H within 0.69 Å. A measured place of H is often rough, above all where it was found with X-rays, which hardly see H and put it too near the atom that it is bonded to."], "notes_on_the_results": {"notes": ["DFT reaches this structure both by itself and after a learned potential has taken the relaxation's first steps. No distortion of lower symmetry was looked for, except any that an order of spins or orbitals brings, so the crystal may be unstable against one.", "Its volume ends 10% smaller than in the measured structure from which it began. The calculation leaves out thermal and zero-point expansion.", "The strongest bonds, judged by their lengths, form separate C₁₅H₁₆N₂S groups, and the shortest contact between those is H–H at 2.25 Å. Between atoms other than H it is C–N at 3.27 Å.", "No moments survive from a start with parallel spins.", "The band gap is indirect, from the zone-boundary point k = (0, 0.5, 0) to the zone-boundary point k = (0, 0, 0.5). The least direct gap lies at a point near k = (0.12, −0.13, 0.47). Here k is in the reciprocal axes of the conventional cell."]}, "run_times": {"relaxation_and_ground_state": ["The learned potential PET-MAD, first guess at the structure, which DFT may not use (68 atoms): 39 s on 4 vCPUs (AMD EPYC).", "r²SCAN+rVV10 single point, 2 runs (68 atoms, 18 k-points, spin-polarised): 13 to 21 s each on 16 vCPUs (Intel Xeon).", "r²SCAN+rVV10 relaxation, 5 runs (68 atoms): from 6 s (12 k-points, 2 steps) to 32 s (18 k-points, 13 steps) on 16 vCPUs (AMD EPYC), summing to 77 s.", "r²SCAN+rVV10 single point with band energies, 3 runs (68 atoms, 18 k-points): from 18 s (bands at 30 k-points) to 32 s (bands at 45 k-points) on 16 vCPUs (Intel Xeon), summing to 74 s.", "Together these used 52 vCPU-minutes."]}}